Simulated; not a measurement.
{"film": "amorphous In–Ga–Zn oxide (In:Ga:Zn = 2:3:1)", "defect": "one added H", "method": "Plane-wave PAW DFT in VASP 6.6.1, with the potentials In_d, Ga_d_GW, Zn, O and H, at 450 eV, in a periodic amorphous cell of about 72 metal atoms, made self-consistent at the one k-point (¼, ¼, ¼). Each run begins with a rough one in PBEsol, which in a charged cell gives a BRMIX warning, as it starts from neutral atoms. Every run is a single point at a structure that r²SCAN relaxed in our DFT code, in a cell that a learned potential had quenched. A defect's structure is a minimum from a search about one site. It needn't be the lowest there, nor its charge the stable one. The cell has one defect for about 100 O, and a uniform background cancels any charge. Its O are matched to the perfect film's by the least movement, which also names any vacant site, and a distance from the defect is from the nearest of that site and its H. r²SCAN and LAK are meta-GGAs, and HSE06 is a screened hybrid. A shift is a core electron's binding energy, as XPS sees it, less its element's mean in the perfect cell. An initial-state shift has no hole, and is that of the depth of r²SCAN's 1s level, for the metals too. A shift with the hole comes from the cost in total energy of taking an electron from one atom's O 1s, In 3d, Ga 2p or Zn 2p shell and out of the cell, while the valence electrons relax, without spin, and the atoms and the other core electrons are held. That cost less the 1s level's depth is set against its mean over eight O, or two atoms of that metal, drawn at random from the perfect cell, and the difference is added to the initial-state shift. A defect's cell is aligned with the perfect one on the levels of the half of the atoms that lie furthest from the defect. The atoms described are any hydroxyl's O, the nearest metal to any H on metal and, where electrons are trapped, the nearby metal or pair of metals whose spheres gain most s electrons in r²SCAN. Beside an H, those must also match the metals that hold the electrons in our DFT code. If that leaves no O or no metal, the most changed one is added, which is that within 4 Å whose 1s level the defect moves most, up or down. In, Ga and Zn count as bonded to O within 2.65, 2.35 and 2.5 Å, and to H within 2.45, 2.2 and 2.25, and H to O within 1.3.", "film's_making": "The film is modelled by 8 cubic, periodic and stoichiometric cells of 174 atoms, with no surface and no hydrogen of their own. A learned potential cooled each from a melt, at 10 K/ps from 1,900 to 700 K, at no pressure. r²SCAN relaxed the cells to zero pressure, though a cube keeps a shear stress of about 1 GPa, and aged them: it put a vacancy (neutral, and +2) or a proton at each O, or a hydride beside each metal atom, relaxed, undid that and relaxed again, and kept any form that was over 0.04 eV lower with no O–O or metal–metal bond. A wider search can still find lower ones. A sputtered or ALD film isn't made so, and its structure may differ.", "known_errors": "An initial-state shift can have the wrong sign beside a defect: in our first 450 or so defects, r²SCAN's hole added 0.4 to 1.0 eV at a hydroxyl, and took 0.3 to 1.0 eV from a metal with trapped electrons, 0.2 ± 0.1 from a hydride's metal and 0.1 ± 0.2 from an O beside a vacancy. Beside a charged defect that was alone, with no free carriers, the shifts would be roughly 0.2 eV higher for each positive charge and lower for each negative one, which can be 100% of them, and that isn't added. The few drawn atoms leave the zero of the shifts with a hole unsure by about 0.04 eV, or 8% of a shift of 0.5 eV. In five defects' cells, a cutoff of 600 eV or four k-points moved r²SCAN's shifts by at most 0.01 eV, or 2% of their mean size. Between gases, such shifts were within about 5% of those of PySCF with all electrons, though each metal had only two or three gases. No larger cell was tried, and no second code has repeated a film.", "lab_check": "Against hydroxyls' measured O 1s shifts in eight crystalline hydroxides and oxyhydroxides, r²SCAN's were 14% (0.16 eV) off on average, mostly too small, which passes our bar of 25%. LAK's and HSE06's were 12% off. In amorphous InGaZnO₄, ZnGa₂O₄ and ZnAl₂O₄, seven separations of O 1s from a metal's line, less the same in that metal's own oxide, were 92% (0.23 eV) off in r²SCAN, which misses that bar, though the sources themselves scatter by 0.1 to 0.3 eV. The shifts of metal–metal bonds in GaSe and InSe had the right sign and were 33% too small, but are too few for a test. No shift at a vacancy or a hydride was checked.", "series": "XPS shifts: added H atoms in amorphous In–Ga–Zn oxide (In:Ga:Zn = 2:3:1)", "cell": {"name": "cell 1, site 82", "atoms_with_no_defect": "In24 Ga36 Zn12 O102", "side_Å": 13.03, "film's_density_g/cm³": 5.81}, "charge": "+1", "hydrogen_is": "a hydroxyl", "atoms_within_4_Å_of_the_defect_or_described_below,_by_their_numbers_in_this_cell,_xyz_in_Å": "H 174: 0.00 0.00 0.00; O 90: -0.87 0.43 0.05; O 87: 1.74 -0.58 -1.03; In 23: -2.46 -0.95 -0.50; O 102: 0.23 -2.38 1.35; In 20: -0.37 2.73 -0.11; O 96: 2.26 0.02 1.68; In 12: 2.06 -1.87 0.64; In 10: 0.54 -1.11 -2.65; O 140: 1.33 2.42 -1.25; In 1: -1.99 1.22 1.96; Ga 28: 2.56 1.06 -1.41; O 125: -0.01 2.33 2.08; O 113: -0.12 0.90 -3.03; O 137: -1.42 -1.70 -2.25; Ga 45: 1.46 1.35 2.66; Ga 30: -1.00 -1.90 2.63; O 89: -1.16 -0.21 3.24; O 82: -2.22 -2.34 1.29; O 133: -2.36 2.76 0.44; O 97: -3.56 0.29 1.01; Zn 63: -0.96 -3.82 0.63", "atoms": [{"line": "O 1s of atom 90", "is": "a hydroxyl's O", "neighbours_(and_how_many_O_each_metal_has)": "In at 2.18 Å (6 O), In at 2.35 Å (6 O), In at 2.36 Å (6 O); H at 0.974 Å", "from_the_defect_Å": 0.97, "in_the_perfect_film": "In at 2.08 Å (6 O), In at 2.16 Å (6 O), In at 2.18 Å (6 O)", "moved_from_there_Å": 0.1, "initial-state_shift_in_r²SCAN_eV": 0.96, "of_which_the_change_from_the_perfect_film_eV": 1.7, "shift_with_the_hole_eV": {"r²SCAN": 1.45, "LAK": 1.64, "HSE06": 1.47}}, {"line": "In 3d of atom 1", "is": "the most changed metal within 4 Å", "neighbours": "O at 2.07, 2.08, 2.11, 2.20, 2.27 and 2.35 Å; nearest metal In at 3.03 Å", "from_the_defect_Å": 3.05, "in_the_perfect_film": "O at 2.07, 2.10, 2.14, 2.18, 2.27 and 2.29 Å; nearest metal In at 2.93 Å", "moved_from_there_Å": 0.07, "initial-state_shift_in_r²SCAN_eV": -0.01, "of_which_the_change_from_the_perfect_film_eV": 0.39, "shift_with_the_hole_eV": {"r²SCAN": 0.07, "LAK": 0.09, "HSE06": 0.07}}], "other_atoms_within_4_Å": {"columns": "the atom (and its neighbours), its distance from the defect in Å, its initial-state shift in r²SCAN, and the change in that from the perfect film, in eV", "rows": ["O 87 (In2Ga) 2.10 0.30 0.21", "In 23 (6 O) 2.69 0.22 0.33", "O 102 (InGaZn) 2.75 -0.38 0.07", "In 20 (6 O) 2.75 0.14 0.31", "O 96 (InGa2) 2.82 0.24 0.06", "In 12 (5 O) 2.86 0.01 0.04", "In 10 (5 O) 2.93 0.17 0.11", "O 140 (In2Ga2) 3.03 0.10 0.11", "Ga 28 (4 O) 3.11 -0.01 0.14", "O 125 (In3Ga) 3.12 0.57 0.26", "O 113 (In2Ga) 3.16 -0.62 0.06", "O 137 (In2Ga) 3.16 0.15 0.12", "Ga 45 (4 O) 3.32 -0.03 0.09", "Ga 30 (4 O) 3.40 -0.05 0.12", "O 89 (InGaZn) 3.45 0.20 0.17", "O 82 (In2GaZn) 3.47 0.04 0.10", "O 133 (In3Zn) 3.65 -0.26 0.34", "O 97 (In4) 3.71 -0.17 0.25", "Zn 63 (4 O) 3.99 0.35 0.07"]}, "initial-state_shifts_in_r²SCAN_of_the_cell's_101_O_other_than_a_hydroxyl's": {"mean_change_from_the_perfect_film_of_the_11_within_4_Å_eV": 0.16, "greatest_eV": {"here": 1.23, "at_the_same_sites_in_the_perfect_film": 1.22}, "number_over_+0.8_eV": {"here": 5, "at_the_same_sites_in_the_perfect_film": 3}}, "rough_addition_to_the_shifts_beside_the_defect_if_it_were_alone,_with_no_background_or_free_carriers,_as_a_point_charge_in_the_film's_calculated_static_permittivity_eV": 0.2, "mean_seconds_for_one_hole_on_16_vCPUs,_with_the_last_two_starting_from_r²SCAN's_orbitals": {"the start in PBEsol": 184, "r²SCAN": 272, "LAK": 369, "HSE06": 2342}, "run_times": ["r²SCAN ground state, with core levels and field gradients, in VASP, 2 runs (174 to 175 atoms): 530 to 722 s each on 16 vCPUs (AMD EPYC).", "single points with a core hole in r²SCAN, then LAK, then HSE06, in VASP, 2 runs (175 atoms): 2,867 to 3,473 s each on 16 vCPUs (AMD EPYC).", "LAK ground state, with core levels and field gradients, in VASP (175 atoms): 1,426 s on 16 vCPUs (Intel Xeon).", "HSE06 ground state, with core levels and field gradients, in VASP (175 atoms): 3,932 s on 16 vCPUs (Intel Xeon)."]}